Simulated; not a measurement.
{"formula": "Mn23B3C3", "space_group": "R3m", "property": "magnetic ground state among collinear orders", "method": {"name": "r²SCAN", "program": "dft", "known_error": "On metals of V to Ni other than oxides and halides in our tests, it told rightly whether a magnet has a net moment or is an antiferromagnet in 82 of 96, made strong magnets' net moments 14% too large on average, and gave moments to 13 of 22 that have no magnetic order. Its competing phases and elements may have used any of our builds. Put on one zero, their energies agreed within 0.13 meV per atom in nine of ten, but about one magnetic run in fifty ended in another state."}, "notes": ["The moments are spins alone, and a site's is that within a sphere whose radius is about 0.4 of its atom's shortest bond.", "A label such as Mn1 counts that element's sites, in the structure's order.", "Moments that are too large can reverse the polarisation's sign, as they do in iron.", "In our tests r²SCAN made most magnetic metals' net moments too large, a few by over half. A weak moment can be several times too large, and even a large one may not be real.", "r²SCAN's large moments on Mn made several metals' volumes over 5% too large in our tests."], "caution": "Some of these results are doubtful; see the notes after them.", "values": {"magnetic_order": "ferrimagnetic", "kind_of_order_is_decided_in_this_method": true, "net_moment_μB_per_formula_unit": 4.0, "magnetisation_T": 0.15, "site_moments_μB": {"Mn1": -3.5, "Mn2": 2.71, "Mn3": -2.8, "Mn4": 3.52, "Mn5": 3.35, "Mn6": [2.81, -2.6, -2.84], "Mn7": [-1.18, -1.42, -2.3], "Mn8": [2.38, 1.37, 1.32], "Mn9": [2.8, 2.64, -2.99], "Mn10": {"from": -2.65, "to": 2.8}, "B": [0.06, 0.02, -0.01], "C": [0.01, -0.04]}, "spin_polarisation_at_fermi_level_percent": -11, "list_of_orders": [{"order": "the ground state's order (spins opposed in all of the Mn6–Mn9 pairs at 2.40 Å, all of the Mn10–Mn10 pairs at 2.45 Å, all of the Mn3–Mn4 pairs at 2.48 Å and 5/6 of the Mn10–Mn9 pairs at 2.54 Å)", "energy_meV_per_magnetic_atom": -245}, {"order": "spins opposed in all of the Mn6–Mn9 pairs at 2.40 Å, all of the Mn10–Mn10 pairs at 2.45 Å, all of the Mn3–Mn4 pairs at 2.48 Å and half of the Mn10–Mn9 pairs at 2.54 Å", "energy_meV_per_magnetic_atom": -230}, {"order": "spins opposed in all of the Mn6–Mn9 pairs at 2.40 Å, none of the Mn10–Mn10 pairs at 2.45 Å, all of the Mn3–Mn4 pairs at 2.48 Å and all of the Mn10–Mn9 pairs at 2.54 Å", "energy_meV_per_magnetic_atom": -195}, {"order": "parallel spins", "energy_meV_per_magnetic_atom": 0}]}, "structure": {"cell": {"a": 7.661, "c": 18.548}, "sites": [["Mn", "3a", 0, 0, 0], ["Mn", "3a", 0, 0, 0.1348], ["Mn", "3a", 0, 0, 0.3728], ["Mn", "3a", 0, 0, 0.5063], ["Mn", "3a", 0, 0, 0.7452], ["Mn", "9b", 0.1168, 0.8832, 0.6364], ["Mn", "9b", 0.1541, 0.8459, 0.212], ["Mn", "9b", 0.1765, 0.8235, 0.9579], ["Mn", "9b", 0.2198, 0.7802, 0.53], ["Mn", "18c", 0.0048, 0.3292, 0.0866], ["B", "9b", 0.1498, 0.8502, 0.3262], ["C", "9b", 0.188, 0.812, 0.8487]], "relaxed_in": "r²SCAN", "starting_structure": "a calculated one from the Materials Project"}, "ground_state": {"method": "r²SCAN", "program": "dft", "energy_above_hull_meV_per_atom": 66}, "notes_on_the_results": {"notes": ["By their coarse meshes of k-points, the list's energies can be several meV off.", "The polarisation is averaged over about 0.1 eV, and is negative since it favours the minority spin.", "Spins are opposed in all of the Mn6–Mn9 pairs at 2.40 Å and in all of the Mn10–Mn10 pairs at 2.45 Å.", "This is the lowest state found from 79 collinear starts. The list's distances and energies, per Mn, are from rougher runs with fewer k-points, on one structure close to the final one. With the two compared states relaxed and with the full k-points, this state lies 51 meV per Mn below the state that parallel spins led to. Some spins of a parallel start turned over by themselves, so there is no relaxed parallel state to compare with. The list leaves out further states, from −194 up.", "By our own fit to the orders' energies, the couplings compete. So a non-collinear order, which this search leaves out, is likely to be lower.", "In its magnetic order, a distortion strains the crystal by up to 0.8% and shifts atoms by up to 0.09 Å, which is averaged out in the structure that is given."]}}